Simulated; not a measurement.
{"property": "formation energy and charge levels of a defect in a 2D semiconductor or insulator", "host": "monolayer h-BN (honeycomb)", "formula": "BN", "defect": "Ta on a site of B beside O on a site of N", "symbol": "Ta_B–O_N", "series": ["Atoms on a site of B, beside O on a site of N, in monolayer h-BN, with what is put in changing", "Monolayers with Ta on the site of a cation beside O on the site of an anion, with the host changing"], "method": "Plane-wave PAW DFT in our DFT code, on a free-standing monolayer that repeats only in its plane, with no symmetry and no vibrations. r²SCAN+rVV10 made 83 rough relaxations in a cell of 50 sites at one k-point, from different sites, remade bonds, random moves and net spins, and from the lowest neutral shapes among 120 relaxations in a learned potential. The search had no starts from the learned potential PET-MAD. In 3,051 other cases its starts gave a neutral form over 0.1 eV (4% of a typical gap) below the other first starts' in 1.0%, and such a form of another defect in 2.4%. That test covered only neutral states. r²SCAN+rVV10 relaxed the lowest few at each charge in the main cell of 162 sites at Γ, and HSE06, which has no dispersion here, relaxed the lowest few of those, and each charge's shape at the next. r²SCAN+rVV10 also tried HSE06's lowest. rev-vdW-DF2 relaxed only r²SCAN+rVV10's lowest, or failing that HSE06's. Each of these three functionals has its own lattice, which is held. Forces were brought under 0.025 eV/Å. The charges from −2 to +2 were tried. The screened hybrid is a single point on HSE06's structure. It is r²SCAN with a share of exact exchange that follows the sheet's calculated screening, from 18% at short range to 100% at long range. Spin–orbit coupling is only in the values that name it, which are single points with any moment along the normal. Each listed charge's lowest state in the main cell was tested by our DFT code's search for lower electronic states. A charged cell is corrected to a lone defect by our own form of the dielectric-slab correction (after Komsa and others, Phys. Rev. X 4, 031044), with r²SCAN+rVV10's static polarisabilities and the far atoms' potentials.", "lab_check_and_known_error": "This kind missed its lab check for levels, sites and ionisation energies, and passed it for the type of doping. The levels were measured by tunnelling in Mo and W dichalcogenides on substrates, while these sheets are free, and are themselves uncertain by 0.1 to 0.35 eV. With spin–orbit shifts added, HSE06's one-electron levels missed 21 measured depths by 0.30 eV on average (14% of the gap, against a mark of 10%), mostly by being shallower, and ordered 87% of clearly different pairs rightly. Its charge transition levels missed 12 by 0.29 eV (15%), the screened hybrid's by 0.27 (14%), and both ordered only 55% rightly. HSE06 had the measured type of doping in 24 of 26 cases, and the site, shape or spin in 10 of 14, some of them measured on thicker crystals, and two hosts' ionisation energies missed by 3% on average. Before doubtful measurements were set aside those were 25 of 29, 10 of 15 and, for three hosts, 6%. No formation energy was checked against a measurement. In r²SCAN+rVV10, and mostly in Mo and W dichalcogenides, a cell about twice as large moved formation energies and levels by 0.02 eV on average (under 1% of the mean energy or gap), though a shallow carrier's can move by 0.2. In that functional VASP repeated 49 formation energies to 0.02 eV on average (0.7% of their mean size), and 99 levels to under 0.01 eV (0.3% of the gap). In 59 cases from across this kind, a search with three times the starts found an HSE06 state that was over 0.1 eV lower (4% of a typical gap) at 10 of 195 charges, by up to 0.85 eV, though at none in a Mo or W dichalcogenide.", "definitions": "A defect counts as named while its guests stay near their sites and no other atom leaves its own by most of a bond. Other defects of the same atoms, such as swaps, weren't searched in full. Charge transition levels are thermodynamic, between the lowest shapes and spins found at each charge, and include the weakly screened energy of charging a sheet in vacuum. Of the band gaps, only the screened hybrid's and G₀W₀'s have that energy too, so a level just beyond another method's edge (a negative depth) can be inside a free sheet's gap. The screened hybrid's depths can be a few tenths of an eV too large, as its gap is mostly wider than G₀W₀'s and lacks spin–orbit coupling. A substrate or a dielectric would narrow the gap, and make donors and acceptors shallower. A carrier spreads over the cell if its mean weight on the outer half of the atoms is over 60% of that on all. A charge that is only such a carrier isn't counted, and a method that doesn't hold a charge has no value for its levels. A defect that is positive at mid-gap acts as a donor, and one that is negative as an acceptor, while a neutral one may still be a deep trap. There two charges are given where a level lies within 0.1 eV, and a neutral defect's spread carrier counts as given up. The screening length is 2π times the in-plane polarisability. One-electron levels are Kohn–Sham eigenvalues above that method's valence band, aligned by the far atoms with no charge correction. They're among the ten bands on either side of the last filled one, less those that spread over the cell. Without spin or spin–orbit coupling each holds two electrons. HSE06's solid reservoirs have r²SCAN+rVV10's cells, which are scaled to its own minimum unless they hold layers, chains or molecules. In a limit that is rich in one of the host's elements, the monolayer sets the other's, and no further compound is considered. A method in which the monolayer is unstable against its elements has no such limits. Heights count from the bent sheet, and nearest atoms are in Å from the defect's middle, with z along the normal. Moments are Hirshfeld's. A small v is a vacancy.", "notes": ["In HSE06 at the charge -1 the O is bonded only to the Ta, so the pair's name fits poorly there.", "The bottom of this sheet's conduction band is a weakly bound state near the vacuum level, so depths from it are less sure.", "Ta_B–O_N(+2) bends or strains the whole cell, so its energy depends on the cell's size.", "Ta_B–O_N(+1) bends or strains the whole cell, so its energy depends on the cell's size.", "Ta_B–O_N(-1) bends or strains the whole cell, so its energy depends on the cell's size.", "At the charge -2, r²SCAN+rVV10 didn't hold a further electron at the defect."], "host_values": {"lattice_constants_Å": {"HSE06": [2.495], "r²SCAN+rVV10": [2.499], "rev-vdW-DF2": [2.509]}, "bonds_in_HSE06_Å": {"B–N": [1.44]}, "band_gap_eV": {"HSE06": 5.67, "screened hybrid": 7.72, "r²SCAN+rVV10": 5.21, "rev-vdW-DF2": 4.36, "r²SCAN+rVV10 with spin–orbit coupling": 5.21, "G₀W₀ from r²SCAN, on HSE06's structure": 7.34}, "valence_band_from_the_vacuum_eV": {"HSE06": -6.57, "screened hybrid": -7.85, "r²SCAN+rVV10": -6.04, "rev-vdW-DF2": -5.97, "r²SCAN+rVV10 with spin–orbit coupling": -6.04}, "static_screening_length_in_r²SCAN+rVV10_Å": 8.6, "formation_energy_eV_per_formula_unit": {"HSE06": -2.67, "r²SCAN+rVV10": -2.69, "rev-vdW-DF2": -2.55}}, "formation_energy_when_neutral_eV": {"caution": "Some of these results are doubtful; see the notes after them.", "from bcc Ta, O₂ gas, α-B and N₂ gas": {"HSE06": 4.56, "r²SCAN+rVV10": 4.53, "rev-vdW-DF2": 4.43}, "on the two limits": "They are lower bounds, since a guest's own compounds with the host's elements may form first, which can raise them by several eV.", "B-rich, with Ta from bcc Ta and O from O₂ gas": {"HSE06": 1.89, "r²SCAN+rVV10": 1.84, "rev-vdW-DF2": 1.88}, "N-rich, with Ta from bcc Ta and O from O₂ gas": {"HSE06": 1.89, "r²SCAN+rVV10": 1.84, "rev-vdW-DF2": 1.88}, "notes_on_the_results": {"caution": ["The defect bends or strains the whole cell, so its energies depend on the cell's size, and a substrate would change them."]}}, "energy_to_part_it_into_its_two_neutral_defects_eV": {"HSE06": 3.41, "r²SCAN+rVV10": 3.33, "rev-vdW-DF2": 3.43}, "charge_with_the_Fermi_level_at_mid_gap": {"HSE06": "0", "screened hybrid": "0", "r²SCAN+rVV10": "0", "rev-vdW-DF2": "0"}, "charges_stable_within_the_gap": {"HSE06": [1, 0, -1], "screened hybrid": [2, 1, 0, -1]}, "charge_transition_levels": [{"transition": "(+2/+1)", "from_the_vacuum_eV": {"HSE06": -7.24, "screened hybrid": -7.43, "r²SCAN+rVV10": -7.15, "rev-vdW-DF2": -7.1, "r²SCAN+rVV10 with spin–orbit coupling": -7.16}, "above_the_valence_band_eV": {"HSE06": -0.67, "screened hybrid": 0.42, "r²SCAN+rVV10": -1.11, "rev-vdW-DF2": -1.12, "r²SCAN+rVV10 with spin–orbit coupling": -1.12}, "below_the_conduction_band_eV": {"HSE06": 6.34, "screened hybrid": 7.3, "r²SCAN+rVV10": 6.31, "rev-vdW-DF2": 5.49, "r²SCAN+rVV10 with spin–orbit coupling": 6.32}}, {"transition": "(+1/0)", "from_the_vacuum_eV": {"HSE06": -5.1, "screened hybrid": -5.04, "r²SCAN+rVV10": -5.12, "rev-vdW-DF2": -5.49, "r²SCAN+rVV10 with spin–orbit coupling": -5.11}, "above_the_valence_band_eV": {"HSE06": 1.46, "screened hybrid": 2.81, "r²SCAN+rVV10": 0.92, "rev-vdW-DF2": 0.48, "r²SCAN+rVV10 with spin–orbit coupling": 0.93}, "below_the_conduction_band_eV": {"HSE06": 4.2, "screened hybrid": 4.91, "r²SCAN+rVV10": 4.29, "rev-vdW-DF2": 3.88, "r²SCAN+rVV10 with spin–orbit coupling": 4.28}}, {"transition": "(0/-1)", "from_the_vacuum_eV": {"HSE06": -2.53, "screened hybrid": -2.47, "r²SCAN+rVV10": -2.47, "rev-vdW-DF2": -2.81, "r²SCAN+rVV10 with spin–orbit coupling": -2.47}, "above_the_valence_band_eV": {"HSE06": 4.04, "screened hybrid": 5.38, "r²SCAN+rVV10": 3.57, "rev-vdW-DF2": 3.16, "r²SCAN+rVV10 with spin–orbit coupling": 3.57}, "below_the_conduction_band_eV": {"HSE06": 1.63, "screened hybrid": 2.34, "r²SCAN+rVV10": 1.63, "rev-vdW-DF2": 1.2, "r²SCAN+rVV10 with spin–orbit coupling": 1.64}}], "agreement_of_the_methods": "HSE06, r²SCAN+rVV10 and rev-vdW-DF2 agree on the sign of the formation energy from the elements, and span 0.13 eV, or 3% of the largest. HSE06, screened hybrid, r²SCAN+rVV10 and rev-vdW-DF2 agree on its charge at mid-gap. From the vacuum, the 4 functionals' (+2/+1) levels span 0.33 eV, or 6% of HSE06's gap. From the vacuum, the 4 functionals' (+1/0) levels span 0.45 eV, or 8% of HSE06's gap. From the vacuum, the 4 functionals' (0/-1) levels span 0.34 eV, or 6% of HSE06's gap.", "states": [{"charge": 2, "method": "HSE06", "net_spin_μB": 1, "structure": "One Ta lies 1.16 Å along the normal from a site of B, with 2 N at 1.84 Å, 1 O at 1.96 Å and 6 B at 2.85 (×2), 2.89 (×2) and 2.94 (×2) Å. One O lies 0.46 Å along the normal and 0.30 Å sideways from a site of N, with 2 B at 1.48 Å and 1 Ta at 1.96 Å. The two sites are 1.44 Å apart. The sheet bends by 0.9 Å across the cell. The Ta and the O are 1.96 Å apart.", "largest_moments_μB": ["Ta 0.94"], "Bader_charges_e": ["Ta +2.17", "O -1.53"], "one_electron_levels_in_the_gap_eV": {"HSE06": ["1.72: up, empty, 68% on Ta, 15% on N, 9% on B, 8% on O", "1.82: up, empty, 60% on Ta, 22% on N, 13% on B, 5% on O", "3.05: up, empty, 61% on Ta, 21% on N, 11% on B, 7% on O", "3.40: up, empty, 53% on Ta, 29% on N, 13% on B, 5% on O", "3.45: up, empty, 47% on Ta, 25% on N, 19% on B, 8% on O", "4.57 (×2): up, empty, 70% on B, 24% on N", "5.13: up, empty, 68% on B, 28% on N", "5.32: up, empty, 50% on B, 35% on N, 8% on O, 7% on Ta", "5.44: up, empty, 68% on B, 27% on N", "2.10: down, empty, 66% on Ta, 16% on N, 10% on B, 8% on O", "2.21: down, empty, 60% on Ta, 20% on N, 14% on B, 6% on O", "2.36: down, empty, 79% on Ta, 12% on N, 5% on O", "3.41: down, empty, 58% on Ta, 22% on N, 12% on B, 7% on O", "3.69: down, empty, 52% on Ta, 29% on N, 15% on B", "3.80: down, empty, 43% on Ta, 24% on N, 23% on B, 10% on O", "4.58 (×2): down, empty, 70% on B, 24% on N", "5.16: down, empty, 67% on B, 29% on N", "5.38: down, empty, 66% on B, 28% on N"], "r²SCAN+rVV10 with spin–orbit coupling": ["0.91: empty", "1.02: empty", "1.22: empty", "1.45: empty", "1.74: empty", "2.33: empty", "2.63: empty", "2.73: empty", "2.84: empty", "3.07: empty", "3.16: empty", "3.82 (×3): empty", "3.84: empty", "4.39: empty", "4.42: empty", "4.64 (×2): empty", "4.80: empty"]}, "charge_correction_eV": 3.67, "nearest_atoms": ["Ta 0.00 -0.58 1.96", "O 0.00 1.16 1.06", "B -1.31 1.72 0.67", "B 1.31 1.72 0.67", "N 1.40 -1.42 1.10", "N -1.40 -1.42 1.09", "N -1.26 3.07 0.38", "N 1.26 3.07 0.39", "N 2.47 0.87 0.69", "N -2.47 0.87 0.68", "B -2.58 -0.59 0.73", "B 2.58 -0.59 0.74", "B -1.29 -2.85 0.72", "B 1.29 -2.85 0.73", "B 0.00 3.80 0.30", "N 0.00 -3.49 0.67"]}, {"charge": 1, "method": "HSE06", "net_spin_μB": 2, "structure": "One Ta lies 1.32 Å along the normal and 0.06 Å sideways from a site of B, with 2 N at 1.90 Å, 1 O at 2.13 Å and 6 B at 2.85 (×2), 2.94 (×2) and 3.04 (×2) Å. One O lies 0.19 Å along the normal and 0.15 Å sideways from a site of N, with 2 B at 1.44 Å and 1 Ta at 2.13 Å. The two sites are 1.44 Å apart. The sheet bends by 0.8 Å across the cell. The Ta and the O are 2.13 Å apart.", "largest_moments_μB": ["Ta 1.79", "O 0.06"], "Bader_charges_e": ["Ta +1.69", "O -1.60"], "one_electron_levels_in_the_gap_eV": {"HSE06": ["0.86: up, filled, 78% on Ta, 9% on N, 7% on O, 5% on B", "1.36: up, filled, 81% on Ta, 11% on N", "3.17: up, empty, 65% on Ta, 19% on N, 12% on B, 5% on O", "3.79: up, empty, 66% on Ta, 19% on N, 11% on B, 5% on O", "4.27: up, empty, 49% on Ta, 24% on N, 22% on B, 5% on O", "4.54: up, empty, 56% on Ta, 27% on N, 15% on B", "5.35: up, empty, 73% on B, 23% on N", "5.43: up, empty, 70% on B, 24% on N, 5% on O", "3.70: down, empty, 63% on Ta, 18% on N, 14% on B, 5% on O", "4.06: down, empty, 66% on Ta, 15% on N, 12% on B, 7% on O", "4.50: down, empty, 77% on Ta, 11% on N, 6% on B, 6% on O", "4.61: down, empty, 57% on Ta, 20% on N, 19% on B", "4.93: down, empty, 47% on Ta, 25% on B, 23% on N, 5% on O", "5.06: down, empty, 46% on Ta, 28% on N, 24% on B", "5.37: down, empty, 71% on B, 24% on N", "5.48: down, empty, 68% on B, 24% on N, 5% on O"], "r²SCAN+rVV10 with spin–orbit coupling": ["0.95: filled", "1.19: filled", "2.24: empty", "2.75: empty", "2.88: empty", "3.35: empty", "3.53: empty", "3.66: empty", "3.76: empty", "3.87: empty", "4.16: empty", "4.39: empty", "4.61 (×2): empty", "4.71: empty", "4.76: empty", "5.00: empty", "5.03: empty", "5.08 (×2): empty", "5.20: empty"]}, "charge_correction_eV": 0.89, "nearest_atoms": ["Ta 0.00 -0.57 2.05", "O 0.00 1.08 0.70", "B 1.27 1.71 0.49", "B -1.27 1.71 0.50", "N 1.44 -1.32 1.08", "N -1.44 -1.32 1.08", "N -1.25 3.11 0.30", "N 1.25 3.11 0.29", "N 2.48 0.93 0.55", "N -2.48 0.93 0.56", "B 2.58 -0.53 0.66", "B -2.58 -0.53 0.66", "B 1.30 -2.73 0.72", "B -1.30 -2.73 0.72", "B 0.00 3.83 0.23", "N 0.00 -3.39 0.66"], "next_states_found": [{"higher_by_eV": {"HSE06": 0.4}, "net_spin_μB": 0, "structure": "One Ta lies 0.72 Å along the normal and 0.38 Å sideways from a site of B, with 3 N at 1.88, 1.92 and 2.89 Å, 1 O at 1.89 Å and 6 B at 2.36, 2.51, 2.75, 2.78 and 2.99 (×2) Å. One O lies 1.61 Å along the normal and 0.77 Å sideways from a site of N, with 1 B at 1.42 Å and 1 Ta at 1.89 Å. From it, that site's other neighbours are 1 B at 2.79 Å. The two sites are 1.45 Å apart. The sheet bends by 0.9 Å across the cell. The Ta and the O are 1.89 Å apart."}]}, {"charge": 0, "method": "HSE06", "net_spin_μB": 1, "structure": "One Ta lies 1.06 Å along the normal and 0.40 Å sideways from a site of B, with 1 O at 1.91 Å, 2 N at 1.99 Å and 6 B at 2.34, 2.60, 2.84, 2.92, 3.03 and 3.05 Å. One O lies 1.62 Å along the normal and 0.90 Å sideways from a site of N, with 1 B at 1.38 Å and 1 Ta at 1.91 Å. From it, that site's other neighbours are 1 B at 2.84 Å. The two sites are 1.44 Å apart. The sheet bends by 1.0 Å across the cell. The Ta and the O are 1.91 Å apart.", "largest_moments_μB": ["Ta 0.86"], "Bader_charges_e": ["Ta +2.00", "O -1.45"], "one_electron_levels_in_the_gap_eV": {"HSE06": ["0.17: up, filled, 36% on B, 31% on Ta, 29% on N, 5% on O", "1.54: up, filled, 65% on Ta, 16% on N, 15% on B", "4.53: up, empty, 44% on Ta, 30% on B, 22% on N", "4.76: up, empty, 46% on Ta, 28% on B, 16% on N, 10% on O", "4.95: up, empty, 59% on Ta, 15% on N, 14% on B, 12% on O", "5.39: up, empty, 48% on Ta, 22% on B, 19% on N, 10% on O", "0.43: down, filled, 45% on B, 26% on N, 24% on Ta, 5% on O", "4.09: down, empty, 57% on Ta, 24% on B, 14% on N", "4.88: down, empty, 49% on Ta, 25% on B, 22% on N", "5.10: down, empty, 40% on Ta, 34% on B, 19% on N, 7% on O", "5.35: down, empty, 58% on Ta, 16% on O, 14% on B, 12% on N", "5.64: down, empty, 44% on Ta, 27% on B, 22% on N, 8% on O"], "r²SCAN+rVV10 with spin–orbit coupling": ["0.16: filled", "0.40: filled", "1.46: filled", "3.25: empty", "3.73: empty", "3.90: empty", "4.04: empty", "4.09: empty", "4.34: empty", "4.45: empty", "4.70: empty", "4.85: empty"]}, "nearest_atoms": ["Ta -0.33 -0.54 1.68", "O 0.66 0.91 2.42", "B 1.37 1.40 1.35", "B -1.48 1.18 0.57", "N -1.55 -1.63 0.54", "N 1.18 -1.61 0.98", "N 2.46 0.57 0.84", "N 1.15 2.73 0.81", "N -1.40 2.63 0.52", "B -1.45 -3.05 0.40", "B 1.10 -3.03 0.66", "N -2.73 0.53 0.26", "B -2.75 -0.92 0.24", "B 2.42 -0.88 0.78", "N -0.17 -3.74 0.51", "B -0.14 3.38 0.62"], "next_states_found": [{"higher_by_eV": {"HSE06": 0.51}, "net_spin_μB": 1, "structure": "One Ta lies 1.03 Å along the normal and 0.45 Å sideways from a site of B, with 1 O at 1.73 Å, 2 N at 2.00 Å and 4 B at 2.40 (×2) and 2.85 (×2) Å. One O lies 2.75 Å from the sheet's middle plane, with 1 Ta at 1.73 Å. A site of N is empty, and around it B–B is 2.63 Å, against 2.50 Å in the perfect sheet. The two sites are 1.44 Å apart. The sheet bends by 0.7 Å across the cell. The Ta and the O are 1.74 Å apart."}, {"higher_by_eV": {"HSE06": 0.76}, "net_spin_μB": 3, "structure": "One Ta lies 1.53 Å along the normal and 0.08 Å sideways from a site of B, with 2 N at 1.98 Å, 1 O at 2.32 Å and 4 B at 2.90 (×2) and 3.00 (×2) Å. One O lies 0.12 Å along the normal and 0.13 Å sideways from a site of N, with 2 B at 1.40 Å and 1 Ta at 2.32 Å. The two sites are 1.44 Å apart. The sheet bends by 0.7 Å across the cell. The Ta and the O are 2.32 Å apart."}]}, {"charge": -1, "method": "HSE06", "net_spin_μB": 0, "structure": "One Ta lies 1.10 Å along the normal and 0.53 Å sideways from a site of B, with 1 O at 1.75 Å, 2 N at 2.08 Å and 4 B at 2.31 (×2) and 2.93 (×2) Å. One O lies 2.83 Å from the sheet's middle plane, with 1 Ta at 1.75 Å. A site of N is empty, and around it B–B is 2.74 Å, against 2.50 Å in the perfect sheet. The two sites are 1.44 Å apart. The sheet bends by 0.9 Å across the cell. The Ta and the O are 1.74 Å apart.", "Bader_charges_e": ["Ta +2.31", "O -1.13"], "one_electron_levels_in_the_gap_eV": {"HSE06": ["0.13: filled, 72% on N, 14% on O, 12% on B", "0.54: filled, 69% on N, 17% on O, 11% on B", "0.68: filled, 66% on N, 19% on O, 13% on B", "0.85: filled, 52% on B, 20% on N, 14% on O, 14% on Ta", "2.55: filled, 52% on B, 27% on Ta, 19% on N", "5.54: empty, 63% on B, 18% on N, 12% on Ta, 7% on O"], "r²SCAN+rVV10 with spin–orbit coupling": ["0.18 (×2): filled", "0.59 (×2): filled", "0.76 (×2): filled", "0.92 (×2): filled", "2.53 (×2): filled", "4.70 (×2): empty", "5.19 (×2): empty"]}, "charge_correction_eV": 1.01, "nearest_atoms": ["Ta 0.00 -0.16 1.84", "O -0.01 0.11 3.56", "B -1.37 1.43 0.88", "B 1.37 1.43 0.89", "N -1.40 -1.41 0.93", "N 1.41 -1.41 0.94", "N -1.27 2.87 0.64", "N 1.29 2.87 0.65", "B -1.28 -2.80 0.69", "B 1.29 -2.80 0.70", "B -2.58 -0.70 0.56", "B 2.59 -0.70 0.59", "N -2.60 0.75 0.51", "N 2.61 0.75 0.54", "B 0.01 3.56 0.62", "N 0.01 -3.52 0.68"], "next_states_found": [{"higher_by_eV": {"HSE06": 0.5}, "net_spin_μB": 0, "structure": "One Ta lies 1.08 Å along the normal and 0.48 Å sideways from a site of B, with 1 O at 1.89 Å, 2 N at 2.04 and 2.07 Å and 4 B at 2.28, 2.38 and 2.91 (×2) Å. One O lies 1.74 Å along the normal and 1.06 Å sideways from a site of N, with 1 B at 1.42 Å and 1 Ta at 1.89 Å. From it, that site's other neighbours are 1 B at 2.90 Å. The two sites are 1.44 Å apart. The sheet bends by 0.9 Å across the cell. The Ta and the O are 1.89 Å apart."}]}], "lowest_neutral_shapes_of_the_search": [{"method": "r²SCAN+rVV10, roughly, in the small cell", "above_the_lowest_eV": 0.0, "net_spin_μB": 1, "structure": "One Ta lies 1.04 Å along the normal and 0.41 Å sideways from a site of B, with 1 O at 1.92 Å, 2 N at 1.99 Å and 5 B at 2.33, 2.61, 2.79, 2.92 and 3.00 Å. One O lies 1.61 Å along the normal and 0.85 Å sideways from a site of N, with 1 B at 1.38 Å and 1 Ta at 1.92 Å. From it, that site's other neighbours are 1 B at 2.82 Å. The two sites are 1.44 Å apart. The sheet bends by 0.7 Å across the cell. The Ta and the O are 1.92 Å apart."}, {"method": "r²SCAN+rVV10, roughly, in the small cell", "above_the_lowest_eV": 0.48, "net_spin_μB": 1, "structure": "One Ta lies 1.01 Å along the normal and 0.46 Å sideways from a site of B, with 1 O at 1.74 Å, 2 N at 2.00 Å and 4 B at 2.38 (×2) and 2.83 (×2) Å. One O lies 2.75 Å from the sheet's middle plane, leaning from its nearest atom, with 1 Ta at 1.74 Å. A site of N is empty, and around it B–B is 2.61 Å, against 2.50 Å in the perfect sheet. The two sites are 1.44 Å apart. The sheet bends by 0.4 Å across the cell. The Ta and the O are 1.74 Å apart."}, {"method": "r²SCAN+rVV10, roughly, in the small cell", "above_the_lowest_eV": 0.78, "net_spin_μB": 3, "structure": "One Ta lies 1.51 Å along the normal and 0.06 Å sideways from a site of B, with 2 N at 1.98 Å, 1 O at 2.33 Å and 4 B at 2.90 (×2) and 2.99 (×2) Å. One O lies 0.11 Å sideways from a site of N, with 2 B at 1.41 Å and 1 Ta at 2.33 Å. The two sites are 1.44 Å apart. The sheet bends by 0.4 Å across the cell. The Ta and the O are 2.33 Å apart."}], "run_times": ["r²SCAN+rVV10 single point in our DFT code (50 atoms): 9 s on 4 vCPUs (AMD EPYC).", "r²SCAN+rVV10 rough relaxations of the search, up to eight in turn, in our DFT code, 15 runs (50 atoms): 99 to 8,455 s each on 4 vCPUs (AMD EPYC 9755).", "relaxations with a learned potential, and not DFT (50 atoms): 14 s on one shared H100.", "r²SCAN+rVV10 single point in our DFT code, 6 runs (162 atoms): 28 to 182 s each on 16 vCPUs (AMD EPYC, AMD EPYC 9755).", "r²SCAN+rVV10 relaxation in our DFT code, 10 runs (162 atoms): 162 to 892 s each on 16 vCPUs (AMD EPYC 9755).", "HSE06 single point in our DFT code (162 atoms): 16 s on one H200.", "HSE06 relaxation in our DFT code, 10 runs (162 atoms): 16 to 37 s each on one H100.", "HSE06 search for a lower electronic state in our DFT code, 4 runs (162 atoms): 34 to 47 s each on one H100.", "r²SCAN+rVV10 search for a lower electronic state in our DFT code, 4 runs (162 atoms): 346 to 676 s each on 16 vCPUs (AMD EPYC 9755).", "screened hybrid single point in our DFT code (162 atoms): 33 s on one H200.", "screened hybrid single point with a search for a lower electronic state in our DFT code, 4 runs (162 atoms): 56 to 122 s each on one H100.", "rev-vdW-DF2 single point in our DFT code (162 atoms): 27 s on 16 vCPUs (AMD EPYC).", "rev-vdW-DF2 relaxation with a search for a lower electronic state in our DFT code, 4 runs (162 atoms): 251 to 930 s each on 16 vCPUs (AMD EPYC 9755).", "r²SCAN+rVV10 spin–orbit single point in our DFT code (162 atoms): 14 s on one H200.", "r²SCAN+rVV10 spin–orbit single point with a search for a lower electronic state in our DFT code, 4 runs (162 atoms): 17 to 39 s each on one H100."]}